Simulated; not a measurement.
{"formula": "Y2MgPtO6", "space_group": "R3", "property": "orbital make-up of the electronic states", "method": {"name": "r²SCAN, with Löwdin's projections of the states", "program": "our DFT code", "known_error": "In our tests on 61 crystals, our DFT code and VASP agreed within 0.05 eV on a centre and 1 point on a share nine times in ten, but another choice of orbitals often changes a share by 10 to 60% of itself, and typically moves a centre by 0.1 eV, or by 0.3 for an early metal's d and 0.7 for a metal's p."}, "notes": ["Our DFT code projects the states on free atoms' orbitals, made orthogonal by Löwdin's method, and our own script averages over energy, so counts and shares are approximate.", "A shell's centre is the mean energy of the middle 80% of its filled states, over all its element's atoms, and its marks are the means around their 10% and 90% points. Its count includes its share of the bonds, so a formally empty shell has one too.", "What a shell has below the lowest energy that is counted, as in the 2s bands of N, O and F, is left out, so its count can be short.", "Energies are from the valence-band top, and states are counted down to −12 eV. A shell may have gaps between its marks, so its centre is a mean and needn't be a level. Weight in a distant band can pull a mark far out, and the centre too.", "The shares of the highest filled and the lowest empty state are means over any states that are degenerate with them. Those within 0.3 eV can differ, since a flatter band nearby can outweigh that state.", "The rest of the states lies in shells that aren't named, such as most elements' outer s, or in no orbital, as between the atoms. Most metals' empty p shells aren't projected on, so their neighbours' counts and shares take in part of that weight.", "The d shell of Y is wide enough to take in part of the neighbours' states, so its weight in the filled states can be too high.", "These states are calculated without spin–orbit coupling, which would split Pt 5d.", "The remaining notes are on the crystal's structure and ground state.", "In our tests on compounds of Rh, Ir, Pd, Pt or Au with oxygen or a halogen, the gap in r²SCAN was typically 30 to 50% narrower than HSE06's, which may itself be too wide."], "structure": {"cell": {"a": 5.499, "c": 13.657}, "sites": [["Y", "3a", 0, 0, 0], ["Y", "3a", 0, 0, 0.4965], ["Mg", "3a", 0, 0, 0.2251], ["Pt", "3a", 0, 0, 0.718], ["O", "9b", 0.0682, 0.3464, 0.7942], ["O", "9b", 0.0702, 0.7176, 0.2953]], "relaxed_in": "r²SCAN", "starting_structure": "a calculated one from the Alexandria database"}, "values": {"filled_shells": {"Y 4d": {"electrons_per_atom": 1.2, "centre_eV": -3.52, "lower_mark_eV": -5.8, "upper_mark_eV": -1.3}, "Pt 5d": {"electrons_per_atom": 7.6, "centre_eV": -3.65, "lower_mark_eV": -6.0, "upper_mark_eV": -0.3}, "O 2p": {"electrons_per_atom": 5.0, "centre_eV": -3.06, "lower_mark_eV": -5.7, "upper_mark_eV": -1.0}}, "shares_within_0.3_eV_of_the_valence_band_top_percent": {"O 2p": 55, "Pt 5d": 40, "Y 4d": 3, "the rest": 2}, "shares_within_0.3_eV_of_the_conduction_band_bottom_percent": {"Pt 5d": 46, "O 2p": 37, "Y 4d": 6, "the rest": 11}, "shares_of_the_highest_filled_state_percent": {"O 2p": 56, "Pt 5d": 40, "Y 4d": 3, "the rest": 1}, "shares_of_the_lowest_empty_state_percent": {"Pt 5d": 47, "O 2p": 34, "Y 4d": 6, "the rest": 14}}, "ground_state": {"method": "r²SCAN", "program": "our DFT code", "energy_above_hull_meV_per_atom": 81, "magnetic_order": "none"}, "notes_on_the_results": {"notes": ["The remaining notes are on the crystal's structure and ground state.", "Another structure of this formula, one built by analogy with a form of Gd₂MgPtO₆, in space group P2_1/c, lies 60 meV per atom below the crystal."]}, "run_times": {"this_property": ["Our DFT code, r²SCAN single point with density of states (10 atoms, 6×6×6 k-mesh, 13×13×13 k-mesh for the density of states): 30 s on 16 vCPUs (Intel Xeon)."]}}